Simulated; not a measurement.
{"formula": "K4NaZn3F12", "space_group": "Im-3m", "property": "electric field gradients and quadrupole couplings", "method": {"name": "r²SCAN", "program": "dft", "known_error": "In our tests on 74 crystals, none a known magnet or with a U, 83 quadrupole couplings lay typically 10% from the measured ones, but small ones can be far off, and in four salts with nearly degenerate d orbitals Fe's Mössbauer splittings were mostly 1.6 to 3 times too large."}, "notes": ["The gradients are for atoms at rest. Vzz is the tensor's principal value of largest size. A coupling is the size of eQVzz/h, for the isotope's tabulated quadrupole moment Q (Stone, IAEA, INDC(NDS)-0833, 2021). A site's number counts its element's sites in the structure's order.", "The gradients are those of the magnetic state, whose order, uneven filling of the orbitals or slight distortion can give a site a gradient or an asymmetry that the structure's symmetry forbids. Where it makes a site's atoms differ, the largest is given. An NQR line leaves out the hyperfine field of that order, which would split it.", "The remaining notes are on the crystal's structure and ground state.", "Without a U, r²SCAN can turn an insulating oxide or halide with moments into a metal.", "r²SCAN can give a metal moments that are too large, or that the real one lacks, and can choose the wrong order."], "caution": "Some of these results are doubtful; see the notes after them.", "structure": {"cell": {"a": 8.16}, "sites": [["K", "8c", 0.25, 0.25, 0.25], ["Na", "2a", 0, 0, 0], ["Zn", "6b", 0, 0.5, 0.5], ["F", "12d", 0.25, 0, 0.5], ["F", "12e", 0.2682, 0, 0]], "relaxed_in": "r²SCAN", "starting_structure": "a calculated one from the Alexandria database"}, "values": {"sites": {"K": {"Vzz_1e21_V_per_m2": 0.09, "asymmetry": 0.0, "isotope": "39K", "quadrupole_coupling_size_MHz": 0.134, "highest_NQR_line_MHz": 0.067}, "Na": {"Vzz_1e21_V_per_m2": 0.0}, "Zn": {"Vzz_1e21_V_per_m2": -2.44, "asymmetry": 0.0, "Vzz_axis": "along ⟨100⟩ (towards a neighbouring F)", "isotope": "67Zn", "quadrupole_coupling_size_MHz": 7.2, "highest_NQR_line_MHz": 2.16}, "F1": {"Vzz_1e21_V_per_m2": 11.2, "asymmetry": 0.0}, "F2": {"Vzz_1e21_V_per_m2": 9.75, "asymmetry": 0.0}}}, "ground_state": {"method": "r²SCAN", "program": "dft", "energy_above_hull_meV_per_atom": 0, "magnetic_order": "ferromagnetic", "kind_of_order_is_decided_in_this_method": false}, "notes_on_the_results": {"notes": ["Among the atoms of Zn, Vzz lies along 3 different directions.", "At K, F1 and F2, a coarser mesh of k-points may change the gradient by up to a quarter, or by 0.04 × 10²¹ V/m² where it is small.", "The remaining notes are on the crystal's structure and ground state.", "The ground state's Fermi level lies about 0.2 eV below a gap of about 5.7 eV, with 1 hole between them for every 20 atoms. A functional without exact exchange, or a high symmetry, can spread out a carrier that the real crystal traps."]}, "run_times": {"this_property": ["r²SCAN single point with electric field gradients, 2 runs (20 atoms, spin-polarised): 17 s (7×7×7 k-mesh) and 18 s (9×9×9 k-mesh) on 16 vCPUs (Intel Xeon)."]}}